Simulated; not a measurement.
{"step": "HCOOH* → HCOO* + H*", "covered_by": "CH3C*, 4 in the cell, or 4.0 a nm²", "face": "Rh(111)", "about": "Part of a network of reactions for the thermal atomic layer deposition of Rh on itself. The slab was cut from the crystal at rev-vdW-DF2's lattice (a = 3.811 Å), and is 6.6 Å thick, with its lowest 50% of atoms held. In rev-vdW-DF2's tests of this slab with Cl, CO and an adatom, a finer k-mesh than the energies' moved an energy of adsorption by up to 0.01 eV (0.6%), a wider cell (where the site was the same) by 0.04 eV (2.1%), and more held layers by 0.06 eV (3.0%), where the percentages are of those energies' mean size. The clean slab has no moment in rev-vdW-DF2, but r²SCAN+rVV10 has a magnetic state that is 3 meV an atom lower, which isn't used.", "method": "Plane-wave PAW DFT in our DFT code. rev-vdW-DF2 made the structures and vibrations, from starts that learned potentials proposed, and r²SCAN+rVV10, optB88-vdW and RPBE are single points on those structures. optB88-vdW is close kin to rev-vdW-DF2, so their agreement shows little. RPBE has no dispersion, so it binds large fragments too weakly, to the slab and to each other. A star marks what is adsorbed. Energies are electronic, with no zero-point energy unless they say so. PET-MAD ran with D3 dispersion. The slab is Rh64, with its lowest 32 atoms held, in a cell of 1.01 nm² by 25 Å, with a dipole correction. Its k-mesh is 2×2 shifted for structures and 3×3 shifted for energies, which are extrapolated from a Gaussian smearing of 0.2 eV. Each energy had a search for lower electronic states. rev-vdW-DF2's also tested for a magnet, and the other methods have spin only where it found one. In a bond or a structure the slab's atoms are marked (s) and the layer's (l), and z is from the slab's highest atom under the layer alone. Atoms count as bonded within 1.22 times the sum of their covalent radii plus 0.1 Å, and hollows of different stacking aren't told apart. Wavenumbers are with the slab held still, so by the reduced mass the stretch of a bond to one of its atoms is too low, by up to about half where that atom is much the lighter. The layer is held still too, so the stretch of a heavy atom's bond to one of its light atoms can be several times too low. The layer's copies are spectators, and whatever the equation names is added to them. Every structure has that same count, which stay whole on the slab but are arranged anew, and its energy is taken against the layer alone, as its own search arranged it, which needn't be the lowest way. What is added can squeeze the spectators into the rest of a small cell, which can cost more than on a wide face at this coverage. Only a metal atom that is added, bare or in a complex, may bond to spectators, and not if one of its ligands is their like. Any other bond to one counts as another species, and so as another step. Whether such a layer would form, or last at a process's temperature, isn't tested here. Each reactant and product is at its lowest found, in a cell of its own with the whole layer.", "the_layer_alone_in_rev-vdW-DF2": {"copies_by_their_bonds": {"C to 3 Rh": 4}}, "search": "The learned potential PET-MAD began 18 scans and 40 guesses with the bonds half made, tried tops in 64 further arrangements of the spectators, and refined the lowest. DFT tried 3 of its lowest paths, and a lower one may exist. Moves between sites, of the spectators too, are taken to be faster than the step.", "known_errors": ["Against 15 barriers of small molecules on Ru, Rh, Ir and NiAl, derived from measurements (three are those of functionals that match molecular beams, one of them RPBE), the mean absolute error was 0.41 eV (46% of the mean size) in rev-vdW-DF2, 0.50 (55%) in r²SCAN+rVV10, 0.35 (39%) in optB88-vdW and 0.16 (18%) in RPBE. On average rev-vdW-DF2 put the 7 from the gas 0.56 eV (77%) too low, the 5 splittings on the surface 0.29 eV (31%) too low and the 3 recombinations 0.28 eV (22%) too high. In rev-vdW-DF2, 29 differences between them of over 0.2 eV (0.87 on average) were 58% off, and 86% had the right sign. So rev-vdW-DF2 missed our pass mark (0.2 eV and 25%, with differences under 50% off and 85% right in sign). RPBE met it. Trends between faces are barely tested. No measured case had a halogen, a precursor or a large ligand, or was on Mo or a silicide.", "That check is of clean faces. Among spectators only two values were checked, water's binding among O on Ru and CO's barrier to burning among O on Rh (with 0.44 of a layer, against the measured 0.5), and the mean absolute error was 0.18 eV (20% of the mean size) in rev-vdW-DF2, 0.33 (37%) in r²SCAN+rVV10, 0.18 (21%) in optB88-vdW and 0.27 (30%) in RPBE. These are too few for a pass.", "A lower arrangement may exist. A fragment that is no step's reactant has seldom had such a start.", "Of 161 random states and tops on covered faces, a search twice as long from another seed found one lower by over 0.1 eV for 29 (18%), by 1.12 eV at most, and only a higher one for 25. It found one for 1 of the 2 that had none.", "In 14 random cases with no spin in the narrower cells, VASP's r²SCAN+rVV10 gave the saddles' heights over their two ends within 0.008 eV of this program's on average (1.0% of their mean size), and 0.04 eV at worst."], "outcome": "The top is a saddle that was converged on DFT's forces, with a negative curvature along its mode. DFT relaxations from its two sides gave the structures before and after it. Those could stop at 0.05 eV/Å, so either may be a shelf and no true minimum.", "top_above_the_reactants_eV": {"covered": {"rev-vdW-DF2": 0.24, "r²SCAN+rVV10": 0.25, "optB88-vdW": 0.25, "RPBE": 0.31, "range": "0.07 eV, 27% of their mean size (0.01 eV without RPBE)"}, "clean": {"rev-vdW-DF2": 0.4, "r²SCAN+rVV10": 0.4, "optB88-vdW": 0.41, "RPBE": 0.46}}, "top_above_the_free_molecule_eV": {"covered": {"rev-vdW-DF2": -0.5, "r²SCAN+rVV10": -0.67, "optB88-vdW": -0.56, "RPBE": 0.37, "range": "1.04 eV, 198% of their mean size (0.17 eV without RPBE)", "signs": "differ, but only by RPBE's"}, "clean": {"rev-vdW-DF2": -0.34, "r²SCAN+rVV10": -0.53, "optB88-vdW": -0.36, "RPBE": 0.38}}, "top_above_the_products_eV": {"covered": {"rev-vdW-DF2": 0.89, "r²SCAN+rVV10": 1.05, "optB88-vdW": 0.89, "RPBE": 0.67, "range": "0.38 eV, 43% of their mean size (0.16 eV without RPBE)"}, "clean": {"rev-vdW-DF2": 1.02, "r²SCAN+rVV10": 1.19, "optB88-vdW": 1.02, "RPBE": 0.88}}, "reaction_energy_eV": {"covered": {"rev-vdW-DF2": -0.65, "r²SCAN+rVV10": -0.8, "optB88-vdW": -0.64, "RPBE": -0.36, "range": "0.44 eV, 72% of their mean size (0.16 eV without RPBE)", "signs": "agree"}, "clean": {"rev-vdW-DF2": -0.62, "r²SCAN+rVV10": -0.79, "optB88-vdW": -0.61, "RPBE": -0.42}}, "rise_of_the_top_from_the_clean_face_eV": {"rev-vdW-DF2": -0.16, "r²SCAN+rVV10": -0.14, "optB88-vdW": -0.2, "RPBE": -0.01, "range": "0.19 eV, 149% of their mean size (0.06 eV without RPBE)", "signs": "too near zero to tell"}, "rates": {"about": "By transition-state theory, at kT/h over the highest in free energy of the top and the two sides, with no tunnelling, diffusion or count of equivalent paths. Where two fragments meet, a constant is per site, and is to be multiplied by both coverages. The adsorbate's atoms vibrate harmonically on a rigid slab, with imaginary modes and those under 50 cm⁻¹ raised to that, which understates the entropy of what is loosely bound. They leave out the layer's own vibrations and the entropy of its arrangements.", "°C": [200, 300, 400], "forward": {"rev-vdW-DF2_zero_point_change_to_the_top_eV": -0.19, "rev-vdW-DF2_prefactor_over_the_top_at_300_°C_per_s": "5.1e+12", "log10_rate_constant_per_s": {"rev-vdW-DF2": [12.1, 12.2, 12.4], "r²SCAN+rVV10": [12.0, 12.2, 12.3], "optB88-vdW": [11.9, 12.1, 12.3], "RPBE": [11.3, 11.6, 11.8], "range": [0.8, 0.6, 0.6], "range_without_RPBE": [0.2, 0.1, 0.1]}}, "backward": {"rev-vdW-DF2_zero_point_change_to_the_top_eV": -0.09, "rev-vdW-DF2_prefactor_over_the_top_at_300_°C_per_s": "2.6e+13", "log10_rate_constant_per_s": {"rev-vdW-DF2": [4.8, 6.4, 7.5], "r²SCAN+rVV10": [3.1, 5.0, 6.3], "optB88-vdW": [4.8, 6.4, 7.5], "RPBE": [7.1, 8.3, 9.1], "range": [4.0, 3.3, 2.8], "range_without_RPBE": [1.7, 1.4, 1.2]}}, "from_the_gas": {"about": "Of an ideal gas that is trapped at every collision, and then either leaves or takes this step, on 15 sites a nm². It assumes a free way to where the path begins, which may be a ready hole in the layer, so the real chance may be orders of magnitude lower.", "collisions_per_site_and_s_at_10_Pa": [12000.0, 11000.0, 10000.0], "log10_chance_per_collision_if_the_way_in_is_free": {"rev-vdW-DF2": [0.0, 0.0, 0.0], "r²SCAN+rVV10": [0.0, 0.0, 0.0], "optB88-vdW": [0.0, 0.0, 0.0], "RPBE": [-6.1, -5.6, -5.2], "range": [6.1, 5.6, 5.2], "range_without_RPBE": [0.0, 0.0, 0.0]}}}, "in_rev-vdW-DF2": {"apart": {"HCOOH*": "O to 1 Rh", "H*": "H to 3 Rh", "HCOO*": "O to 1 Rh (×2)"}, "along_the_path": {"before": {"eV_against_the_top_on_the_structures_mesh": -0.24, "parting_O4–H5_Å": 1.04, "bonded": "O to 1 Rh"}, "top": {"eV_against_the_top_on_the_structures_mesh": 0.0, "parting_O4–H5_Å": 1.44, "bonded": "O to 1 Rh; H to 1 Rh"}, "after": {"eV_against_the_top_on_the_structures_mesh": -0.54, "parting_O4–H5_Å": 2.34, "bonded": "O to 1 Rh (×2); H to 2 Rh"}}, "at_the_top": {"bonds_to_the_slab_Å": {"O1–Rh(s)": [2.12], "H5–Rh(s)": [1.8]}, "own_bonds_Å": {"O1–C2": 1.26, "C2–H3": 1.11, "C2–O4": 1.26}, "bader_charge_e": -0.38, "bader_charges_e": {"O1": -1.1, "C2": 1.58, "H3": 0.05, "O4": -1.09, "H5": 0.18}, "work_function_eV": {"the_layer_alone": 4.1, "with_it": 4.09}, "wavenumbers_cm-1": "673i 72 88 114 257 279 347 430 679 831 964 1291 1322 1554 2877", "to_the_nearest_spectators_Å": ["H5–C(l) 2.71", "C2–H(l) 3.03", "O1–H(l) 3.19"], "structure_Å": "O1 0.00 0.00 2.13; C2 0.14 0.95 2.96; H3 0.23 0.63 4.02; O4 0.19 2.19 2.74; H5 -0.22 2.44 1.38; Rh(s) -0.06 0.22 0.03; Rh(s) -1.38 2.58 0.02; C(l) -2.76 3.36 1.22; H(l) 3.09 1.65 3.04; H(l) -0.49 -3.02 3.03"}}, "doubts": ["The barrier to getting through the layer from the gas has no estimate here, and may be what limits this step.", "Some of these results are doubtful; see the notes after them."], "notes_on_the_results": {"doubts": ["In rev-vdW-DF2 1 of 5 starts of HCOOH* on the clean face didn't stay as they were. The lowest of those became COOH* + H*, 0.43 eV below the given state, which may be short-lived."]}, "run_times": ["a search for a fragment's layers with the learned potential PET-MAD (124 atoms): 2,012 s on 16 vCPUs (AMD EPYC).", "anneals by molecular dynamics, and relaxations with a learned potential, and not DFT (84 atoms): 97 s on one shared H100.", "relaxations with a learned potential, and not DFT (84 atoms): 2 s on one shared H100.", "rev-vdW-DF2 relaxation of a slab in our DFT code, 4 runs (84 atoms): 39 to 57 s each on 16 vCPUs (AMD EPYC).", "rev-vdW-DF2 single point on a slab in our DFT code, with a search for lower electronic states, 4 runs (84 to 89 atoms): 53 to 391 s each on 16 vCPUs (AMD EPYC, Intel Xeon).", "a search for a fragment's poses with the learned potential PET-MAD (69 atoms): 564 s on 16 vCPUs (AMD EPYC).", "a search for a step's saddles with the learned potential PET-MAD, 2 runs (69 to 89 atoms): 804 to 1,114 s each on 16 vCPUs (AMD EPYC).", "a search for a fragment's poses among spectators with the learned potential PET-MAD (89 atoms): 304 s on 16 vCPUs (AMD EPYC).", "rev-vdW-DF2 search for a saddle and its ends in our DFT code, with the learned potential PET-MAD choosing the steps (89 atoms): 717 s on 16 vCPUs (AMD EPYC).", "r²SCAN+rVV10 single point on a slab in our DFT code, with a search for lower electronic states, 2 runs (84 to 89 atoms): 139 to 156 s each on 16 vCPUs (AMD EPYC).", "optB88-vdW single point on a slab in our DFT code, with a search for lower electronic states, 2 runs (84 to 89 atoms): 65 to 190 s each on 16 vCPUs (AMD EPYC, Intel Xeon).", "RPBE single point on a slab in our DFT code, with a search for lower electronic states, 2 runs (84 to 89 atoms): 61 to 162 s each on 16 vCPUs (Intel Xeon).", "rev-vdW-DF2 force constants of an adsorbate by finite differences in our DFT code (89 atoms): 485 s on 16 vCPUs (AMD EPYC)."]}